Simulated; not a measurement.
{"formula": "Zr4Zn", "space_group": "I4/m", "property": "magnetic ground state among collinear orders", "method": {"name": "r²SCAN", "program": "dft", "known_error": "On metals with no moment on V to Ni or in an f shell in our tests, it told rightly whether a magnet has a net moment or is an antiferromagnet in 4 of 7, gave moments to 7 of 18 that have no magnetic order, and made weak magnets' moments several times too large. Its competing phases and elements may have used any of our builds. Put on one zero, their energies agreed within 0.13 meV per atom in nine of ten, but about one magnetic run in fifty ended in another state."}, "notes": ["The moments are spins alone, and a site's is that within a sphere whose radius is about 0.4 of its atom's shortest bond.", "The polarisation is averaged over about 0.1 eV."], "caution": "Some of these results are doubtful; see the notes after them.", "structure": {"cell": {"a": 6.994, "c": 4.358}, "sites": [["Zr", "8h", 0.1909, 0.3816, 0], ["Zn", "2a", 0, 0, 0]], "relaxed_in": "r²SCAN", "starting_structure": "a calculated one from the Alexandria database"}, "values": {"magnetic_order": "ferromagnetic", "kind_of_order_is_decided_in_this_method": false, "net_moment_μB_per_formula_unit": 0.43, "magnetisation_T": 0.047, "site_moments_μB": {"Zr": 0.07}, "spin_polarisation_at_fermi_level_percent": 15, "list_of_orders": [{"order": "parallel spins", "energy_meV_per_magnetic_atom": 0}, {"order": "no moments", "energy_meV_per_magnetic_atom": 0.9}]}, "ground_state": {"method": "r²SCAN", "program": "dft", "energy_above_hull_meV_per_atom": 78}, "notes_on_the_results": {"notes": ["A second start reached a lower form with another magnetic state, so the kind of order isn't decided.", "By their coarse meshes of k-points, the list's energies can be several meV off.", "Started from a learned potential's guess instead, DFT relaxes the crystal into another form, with space group I4/m and 21.51 Å³ per atom, which is 4 meV per atom lower. That form has no moments.", "The magnetic order is undecided, since the lowest states are too close to rank with confidence. One of them has no moments, and the values are for another. DFT often gives a metal weak moments that the real one lacks, so this one's may not be real.", "This is the lowest state found from seven collinear starts. The list's distances and energies, per Zr, are from rougher runs with fewer k-points, on the structure relaxed from parallel spins. With the full k-points, and relaxed only where that promised a gain, the best other state lies 0.9 meV per Zr higher."]}}